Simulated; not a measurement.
{"formula": "K7BaY2B15O30", "space_group": "R32", "property": "point defect", "of": {"defect": "O vacancy", "site_is_one_of": [["O", "18f", 0.005, 0.8167, 0.0756], ["O", "18f", 0.0082, 0.4746, 0.2203], ["O", "18f", 0.0364, 0.5974, 0.3406], ["O", "18f", 0.0367, 0.1455, 0.6314], ["O", "18f", 0.0639, 0.1671, 0.1955]]}, "method": {"name": "HSE06 supercell at one k-point, with the atoms held where r²SCAN left them after a search in PBEsol, and corrected for its size", "program": "VASP 6.6.1, with our DFT code for the band gap and the permittivities, and pydefect 0.10.1 for the correction", "known_error": "Seven anion vacancies' levels were 0.5 eV from measured ones on average."}, "notes": ["Only the nearest neighbours are listed, so longer bonds may be left out.", "The remaining notes are on the crystal's structure and ground state.", "The gap in r²SCAN is typically 20 to 30% too narrow, by our tests."], "caution": "Some of these results are doubtful; see the notes after them.", "structure": {"cell": {"a": 13.005, "c": 15.849}, "sites": [["K", "3a", 0, 0, 0], ["K", "9d", 0.4888, 0, 0], ["K", "9e", 0.4656, 0, 0.5], ["Ba", "3b", 0, 0, 0.5], ["Y", "6c", 0, 0, 0.2685], ["B", "9d", 0.7484, 0, 0], ["B", "18f", 0.0795, 0.544, 0.2874], ["B", "18f", 0.1006, 0.8711, 0.1297], ["O", "18f", 0.005, 0.8167, 0.0756], ["O", "18f", 0.0082, 0.4746, 0.2203], ["O", "18f", 0.0364, 0.5974, 0.3406], ["O", "18f", 0.0367, 0.1455, 0.6314], ["O", "18f", 0.0639, 0.1671, 0.1955]], "relaxed_in": "r²SCAN", "starting_structure": "a measured one from the Crystallography Open Database"}, "values": {"host_band_gap_eV": 6.18, "stable_charges": [2, 0], "further_charges_may_be_stable": true, "transition_levels": [{"charges": "+2/0", "above_valence_band_eV": 2.98, "below_conduction_band_eV": 3.2}]}, "ground_state": {"method": "r²SCAN", "program": "our DFT code", "energy_above_hull_meV_per_atom": 4, "magnetic_order": "none"}, "notes_on_the_results": {"notes": ["Charges from +2 to 0 were calculated, in a supercell of 110 atoms whose images lie 13.0 Å apart. There, at one mean-value k-point, away from Γ, VASP relaxed nine defect structures with PBEsol, and then, with r²SCAN, the best at each charge that the defect held. A relaxation stops, often at its first step in the second functional, once it is predicted to gain under 4 meV more in the first or 8 meV in the second, and that gain is counted. One that runs out of steps may have up to 50 meV left. The size correction (after Kumagai and Oba) uses a static permittivity of 6.3 to 7.7 by axis. Of the five sites that O has, only three were calculated.", "VASP then ran HSE06 on three of the defect's structures and on the perfect cell, with the atoms held. Those are the states that were stable in r²SCAN or might become so, and the hybrid hasn't tested any other charge. The valence-band top is the perfect cell's highest level, moved by r²SCAN's step from its k-point to the true top, and the gap of 6.2 eV is HSE06's by our DFT code.", "As the Fermi level rises through the gap, the defect's charge goes from +2 to 0. (+2/0) lies 2.98 eV above the valence-band top and 3.20 eV below the conduction-band bottom. It takes more than one electron at once (negative U), and there the charge +1 lies 0.41 eV higher. No negative state was found to be stable in the gap.", "Counting from the valence-band top, the study from r²SCAN's energies, in the same gap, has (+2/0) at 2.98 eV.", "At a charge of +2, one O atom nearby moves 1.0 Å, and then has 2 B at 1.29 to 1.47 Å, while 3 other O atoms move 0.5 to 0.9 Å. At a charge of 0, its 2 nearest B (at first 1.38 to 1.47 Å away) move about 0.35 Å inwards.", "It didn't settle on every site, so a lower one may have been missed. No run was made at a negative charge, since the search stops where PBEsol shows no level of the defect's own for more electrons, so such a state isn't ruled out.", "HSE06 often makes so wide a gap too narrow, by a few tenths of an eV or, in the widest, by over 2 eV, so levels may lie further from one edge or both than is given, and one just inside the true gap may be missed."]}, "run_times": {"this_property": ["Our DFT code, r²SCAN single point (55 atoms, 3×3×3 k-mesh): 13 s on 16 vCPUs (Intel Xeon).", "Our DFT code, HSE06 single point (55 atoms, 2×2×2 k-mesh): 1.7 min on 16 vCPUs (AMD EPYC).", "Our DFT code, r²SCAN single point with band energies (55 atoms, 32 k-points, bands at 4 k-points): 26 s on 16 vCPUs (Intel Xeon).", "Our DFT code, r²SCAN DFPT Γ-point phonons, permittivity and Born charges with their ground state (55 atoms, 3×3×3 k-mesh, further k-points of its own for the field's response): 8.7 min on 16 vCPUs (Intel Xeon).", "pydefect, finite-size charge corrections, 8 runs: 2 to 3 s each on 4 vCPUs, summing to 18 s.", "Its runs, timed or not, include those on the perfect crystal, and the semilocal search for the defect's structures."]}}